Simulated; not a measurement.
{"subject": "A step of wet etching: the Si–Si bond of SiH₃–SiH₃, attacked in water by HF, with 4 further water molecules", "context": "The cluster is a free molecule that stands for one site of silicon, with no lattice to hold it. The etchant is met in dilute HF. Clusters and etchants are crossed systematically, so this needn't be a workable etch, and one step's rate isn't a film's etch rate.", "cluster_smiles": "[SiH3:1][SiH3:2]", "etchant_smiles": "[FH:3]", "numbered_atoms": "1 is the centre, 2 leaves it, and 3 or an atom like it attacks. Protons on N, O, S and halogens are free to move, so the names are of the starting forms.", "total_charge": 0, "method": {"search": "A learned potential (OrbMol-v2), with a correction for the solvent that we fitted to DFT, searched at random for the complexes, intermediates and saddles, with protons passing directly or by way of the other molecules. It kept only paths on which the named etchant breaks the named bond, though a water may bind the centre too, and which leave the cluster's other bonds whole. So an attack by another of the molecules, on another bond or on a capping group may be faster. Most of that search ran on a quicker network that we taught to copy the potential, which then refined the lowest. All structures are closed shells, so no path by way of radicals, or of the solid's own electrons and holes, was searched.", "structures_and_vibrations": "B3LYP-D4 in PySCF, in a C-PCM continuum of water with SMD's radii (but at least 2 Å for metals), then converged the lowest candidates, followed each saddle downhill to both its ends by relaxations in short steps, and gave the vibrations, by differences of its forces. Its basis is def2-SVP on H to F, and def2-TZVP on heavier atoms without the main groups' f functions, with diffuse functions on N, chalcogens and halogens. Every structure, vibration and energy here is from DFT or beyond. ", "energies": "Final energies are single points by PySCF, in the def2-TZVPD basis with density fitting, in SMD's continuum of water at 25 °C, with SMD18's radii for Br and I and at least 2 Å for each metal. Elements past Kr have def2's scalar-relativistic core potentials, and there is no other relativity, no spin–orbit coupling and no counterpoise correction. The second continuum is C-PCM, with 1.2 times the van der Waals radii (1.32 Å for H, and at least 2.4 Å for metals) and no surface tensions. The values in a vacuum are on the same structures. There most ions with two or more negative charges don't bind their last electrons, which only the basis holds in. CCSD(T) is a composite estimate of its basis limit in a vacuum, with ωB97M-V's solvation energy added: Hartree–Fock in quadruple zeta, MP2's correlation extrapolated from triple and quadruple zeta (both by PySCF), and Psi4's DLPNO-CCSD(T) less its local MP2 in triple zeta, with its normal cut-offs, but for a tight one on pairs and looser ones on triples. The bases are jun-cc-pV(n+d)Z for H, B to F and Al to Cl, cc-pwCVnZ for the d block, and aug-cc-pwCVnZ less its highest diffuse shell for the heavier p block, with core potentials from Cu on. The d block's outer cores and the heavier p block's d shells are correlated, and other cores are frozen. On 14 small reactions of ours, the local approximation was 0.014 eV (0.6% of their mean size) from canonical CCSD(T) on average, and at most 0.04 eV (3%), and bound every complex a little too weakly.", "charges_and_bond_orders": "Charges, Wiberg's bond orders (both in intrinsic atomic orbitals) and frontier levels are ωB97M-V's in SMD. Atoms are numbered by their lines in that point's own structure, and angles are in degrees.", "free_energies": "A free energy adds to each method's energy the zero-point and thermal terms of a rigid rotor and harmonic oscillator, with Grimme's free-rotor entropy for soft modes, at 1 mol/L. Each state is the lowest arrangement that was found for it, with no symmetry number or entropy of conformers, so values are for one bond. Changes of conformer and of hydrogen bonds, the moves of protons away from an intermediate's centre or within the reactants' and products' complexes, and a metal's uptake of water are all taken to be fast.", "barriers_and_rates": "The barrier is the largest rise in free energy along the path, from the separate reactants, their complex, or any intermediate that is reached before that rise's top. B3LYP-D4, with estimated thermal terms, judges which minima off the path are so reached. But where such a minimum seemed deep enough to raise the barrier, and its way in lay within about 30 kJ/mol of that top, ωB97M-V at 25 °C settles it for all methods. Every method's barrier is along the path that is lowest by ωB97M-V, which needn't be its own lowest. Rates are Eyring's, with no tunnelling or recrossing. The continuum is that of pure water at 25 °C at every temperature, which is a rough stand-in for a hot or concentrated bath, and its own entropy is counted in the energy. Bringing molecules together costs a gas's entropy here, so a barrier from the separate reactants probably grows too fast with temperature, by roughly 15 kJ/mol in 100 K, and these rates give no reliable activation energy."}, "known_errors": "These calculations missed their check against measurements, in every method. On 31 measured rates of molecules in water, ωB97M-V's barriers are 13 kJ/mol (17%) off on average, which is over a hundredfold in rate. It orders 49 of 53 clearly different pairs of molecules' rates rightly, but its differences are about as far off as the measured ones are large. Against 19 etch rates of Si, Ge and their compounds, each taken as one site's barrier, it's 27 kJ/mol (30%) off, and orders only 16 of 21 clear pairs rightly, so it doesn't predict selectivities. Its 22 activation energies are 30 kJ/mol (51%) too low on average. No molecule tested an oxidation, fluoride's attack on Si, or any bond of Si or Ge but Si–O, and nothing tested HfO₂, ZrO₂, a low-k film or any III–V compound but AlN. For Si–Si and Si–H bonds, ωB97M-V's barriers are 4 kJ/mol (5%) off on average against five etch rates of silicon, in baths with no oxidant. In our own tests, three new searches in place of the one, with an earlier and less thorough way of following them up, moved 102 barriers by 4 kJ/mol (6%) on average, 13 of them by over 10, and by at most 26. Converging and vibrating the structures again in a triple-zeta basis on every atom moved 21 smaller cases' barriers by 1.2 kJ/mol (1.4%) on average, and by at most 4. The forces leave out the grid's response. Adding it, on a finer grid, moved 34 structures' free energies by 0.3 kJ/mol on average (0.4% of a typical barrier), and by at most 3.", "separate_reactants": {"about": "The zero of every level is the cluster alone at 1 mol/L, and the etchant together with its waters at 1 mol/L, each in the continuum.", "cluster": {"centre": "Si1", "centre's_charge": 0.39, "centre's_neighbours": [{"atoms": "Si1–Si2", "group": "SiH₃, which leaves", "length_ang": 2.348, "bond_order": 1.01, "charge": 0.39}, {"atoms": "Si1–H3", "group": "H", "length_ang": 1.487, "bond_order": 0.96, "charge": -0.13, "angle_from_the_leaving_atom": 110}, {"atoms": "Si1–H4", "group": "H", "length_ang": 1.487, "bond_order": 0.96, "charge": -0.13, "angle_from_the_leaving_atom": 110}, {"atoms": "Si1–H5", "group": "H", "length_ang": 1.487, "bond_order": 0.96, "charge": -0.13, "angle_from_the_leaving_atom": 110}], "highest_filled_eV": -10.248, "lowest_empty_eV": 1.155}, "etchant_with_its_waters": {"molecules": "HF + 4 H₂O", "highest_filled_eV": -11.544, "imaginary_modes_counted_as_real_per_cm": ["13i"]}}, "mechanism": "associative: the centre takes a new group, and the bond breaks afterwards", "lowest_path_found": [{"point": "the reactants' complex", "molecules": "Si₂H₆ + HF + 4 H₂O", "free_energy_at_25_C_kJ_per_mol": {"ωB97M-V": 29.0, "PBE0-D3(BJ)": 28.2, "r²SCAN-D4": 28.2, "LC-ωPBE-D3(BJ)": 28.2, "CCSD(T)": 31.3, "ωB97M-V in C-PCM": 34.1}, "energy_without_thermal_terms_by_ωB97M-V_kJ_per_mol": -16.6, "centre": "Si1", "centre's_charge": 0.38, "centre's_neighbours": [{"atoms": "Si1–Si2", "group": "SiH₃, which leaves", "length_ang": 2.348, "bond_order": 1.01, "charge": 0.39}, {"atoms": "Si1–H8", "group": "H", "length_ang": 1.483, "bond_order": 0.96, "charge": -0.13, "angle_from_the_leaving_atom": 111}, {"atoms": "Si1–H9", "group": "H", "length_ang": 1.488, "bond_order": 0.96, "charge": -0.13, "angle_from_the_leaving_atom": 110}, {"atoms": "Si1–H10", "group": "H", "length_ang": 1.487, "bond_order": 0.96, "charge": -0.13, "angle_from_the_leaving_atom": 110}], "imaginary_modes_counted_as_real_per_cm": ["18i"]}, {"point": "saddle 1", "what": "Between the two ends of its descents, Si1–F3 forms, H15 moves from F3 to O4 and H21 moves from O4 to O7.", "unstable_mode_per_cm": "111i", "that_mode_mostly_changes": ["Si1–F3"], "free_energy_at_25_C_kJ_per_mol": {"ωB97M-V": 84.6, "PBE0-D3(BJ)": 83.8, "r²SCAN-D4": 81.0, "LC-ωPBE-D3(BJ)": 84.5, "CCSD(T)": 98.6, "ωB97M-V in C-PCM": 98.1}, "energy_without_thermal_terms_by_ωB97M-V_kJ_per_mol": 32.9, "centre": "Si1", "centre's_charge": 0.48, "centre's_neighbours": [{"atoms": "Si1–Si2", "group": "SiH₃, which leaves", "length_ang": 2.341, "bond_order": 1.0, "charge": 0.37}, {"atoms": "Si1–F3", "group": "F", "length_ang": 2.256, "bond_order": 0.14, "charge": -0.73, "hydrogen_bonds_accepted": 1, "angle_from_the_leaving_atom": 86}, {"atoms": "Si1–H8", "group": "H", "length_ang": 1.488, "bond_order": 0.93, "charge": -0.17, "angle_from_the_leaving_atom": 118}, {"atoms": "Si1–H9", "group": "H", "length_ang": 1.524, "bond_order": 0.86, "charge": -0.23, "angle_from_the_leaving_atom": 97}, {"atoms": "Si1–H10", "group": "H", "length_ang": 1.482, "bond_order": 0.95, "charge": -0.14, "angle_from_the_leaving_atom": 119}], "other_changing_bonds": [{"atoms": "F3–H15", "length_ang": 1.431, "bond_order": 0.2}, {"atoms": "O4–H15", "length_ang": 1.035, "bond_order": 0.64}, {"atoms": "O4–H21", "length_ang": 1.402, "bond_order": 0.27}, {"atoms": "O7–H21", "length_ang": 1.075, "bond_order": 0.57}]}, {"point": "intermediate 1", "what": "an adduct", "molecules": "Si₂H₆F⁻ + H₃O⁺ + 3 H₂O", "free_energy_at_25_C_kJ_per_mol": {"ωB97M-V": 78.1, "PBE0-D3(BJ)": 77.9, "r²SCAN-D4": 75.1, "LC-ωPBE-D3(BJ)": 80.1, "CCSD(T)": 91.9, "ωB97M-V in C-PCM": 92.5}, "energy_without_thermal_terms_by_ωB97M-V_kJ_per_mol": 23.2, "centre": "Si1", "centre's_charge": 0.55, "centre's_neighbours": [{"atoms": "Si1–Si2", "group": "SiH₃, which leaves", "length_ang": 2.347, "bond_order": 0.98, "charge": 0.33}, {"atoms": "Si1–F3", "group": "F", "length_ang": 1.934, "bond_order": 0.25, "charge": -0.69, "hydrogen_bonds_accepted": 1, "angle_from_the_leaving_atom": 91}, {"atoms": "Si1–H8", "group": "H", "length_ang": 1.491, "bond_order": 0.92, "charge": -0.17, "angle_from_the_leaving_atom": 121}, {"atoms": "Si1–H9", "group": "H", "length_ang": 1.556, "bond_order": 0.8, "charge": -0.28, "angle_from_the_leaving_atom": 90}, {"atoms": "Si1–H10", "group": "H", "length_ang": 1.499, "bond_order": 0.89, "charge": -0.19, "angle_from_the_leaving_atom": 119}]}, {"point": "saddle 2", "what": "Between the two ends of its descents, Si1–Si2 breaks and H19 moves from O6 to Si2.", "unstable_mode_per_cm": "304i", "that_mode_mostly_changes": ["Si2–H19", "O6–H19"], "free_energy_at_25_C_kJ_per_mol": {"ωB97M-V": 97.9, "PBE0-D3(BJ)": 104.4, "r²SCAN-D4": 97.7, "LC-ωPBE-D3(BJ)": 113.3, "CCSD(T)": 109.3, "ωB97M-V in C-PCM": 106.7}, "energy_without_thermal_terms_by_ωB97M-V_kJ_per_mol": 60.7, "centre": "Si1", "centre's_charge": 1.01, "centre's_neighbours": [{"atoms": "Si1–Si2", "group": "SiH₃, which leaves", "length_ang": 3.275, "bond_order": 0.16, "charge": -0.11}, {"atoms": "Si1–F3", "group": "F", "length_ang": 1.659, "bond_order": 0.56, "charge": -0.6, "hydrogen_bonds_accepted": 1, "angle_from_the_leaving_atom": 171}, {"atoms": "Si1–H8", "group": "H", "length_ang": 1.472, "bond_order": 0.92, "charge": -0.17, "angle_from_the_leaving_atom": 78}, {"atoms": "Si1–H9", "group": "H", "length_ang": 1.472, "bond_order": 0.92, "charge": -0.17, "angle_from_the_leaving_atom": 84}, {"atoms": "Si1–H10", "group": "H", "length_ang": 1.475, "bond_order": 0.92, "charge": -0.15, "angle_from_the_leaving_atom": 67}], "other_changing_bonds": [{"atoms": "Si2–H19", "length_ang": 2.034, "bond_order": 0.35}, {"atoms": "O6–H19", "length_ang": 1.112, "bond_order": 0.53}], "other_imaginary_modes_counted_as_real_per_cm": ["110i"]}, {"point": "the products' complex", "molecules": "SiH₅OF + SiH₄ + 3 H₂O", "free_energy_at_25_C_kJ_per_mol": {"ωB97M-V": -61.7, "PBE0-D3(BJ)": -33.6, "r²SCAN-D4": -45.2, "LC-ωPBE-D3(BJ)": -44.5, "CCSD(T)": -54.8, "ωB97M-V in C-PCM": -57.7}, "energy_without_thermal_terms_by_ωB97M-V_kJ_per_mol": -109.5, "centre": "Si1", "centre's_charge": 1.07, "centre's_neighbours": [{"atoms": "Si1–Si2", "group": "SiH₄, which leaves", "length_ang": 4.237, "bond_order": 0, "charge": 0.57}, {"atoms": "Si1–F3", "group": "F", "length_ang": 1.668, "bond_order": 0.54, "charge": -0.64, "hydrogen_bonds_accepted": 0}, {"atoms": "Si1–O4", "group": "OH₂", "length_ang": 2.393, "bond_order": 0.18, "charge": -0.72, "hydrogen_bonds_accepted": 1}, {"atoms": "Si1–H8", "group": "H", "length_ang": 1.474, "bond_order": 0.92, "charge": -0.18}, {"atoms": "Si1–H9", "group": "H", "length_ang": 1.474, "bond_order": 0.92, "charge": -0.18}, {"atoms": "Si1–H10", "group": "H", "length_ang": 1.473, "bond_order": 0.91, "charge": -0.19}]}], "barrier": {"at_25_C_kJ_per_mol": {"ωB97M-V": 97.9, "PBE0-D3(BJ)": 104.4, "r²SCAN-D4": 97.7, "LC-ωPBE-D3(BJ)": 113.3, "CCSD(T)": 109.3, "ωB97M-V in C-PCM": 106.7}, "range_over_the_methods_kJ_per_mol": 15.6, "that_range_as_percent_of_ωB97M-V's_barrier": 16, "by_ωB97M-V_it_runs": "from the separate reactants to saddle 2", "its_parts_by_ωB97M-V_kJ_per_mol": {"energy_in_a_vacuum": 98.3, "the_continuum": -37.6, "zero_point_energy": -4.3, "thermal_enthalpy": 4.3, "minus_T_times_entropy": 37.2}, "the_same_rise_by_the_structures'_B3LYP-D4_kJ_per_mol": 118.3}, "rates": [{"celsius": 25, "barrier_by_ωB97M-V_kJ_per_mol": 97.9, "log10_of_the_rate_per_second_with_1_mol_per_L_of_etchant": {"ωB97M-V": -4.4, "PBE0-D3(BJ)": -5.5, "r²SCAN-D4": -4.3, "LC-ωPBE-D3(BJ)": -7.1, "CCSD(T)": -6.4, "ωB97M-V in C-PCM": -5.9}, "log10_of_the_dilute_rate_constant_from_the_separate_reactants_by_ωB97M-V_L_per_mol_s": -4.4}, {"celsius": 80, "barrier_by_ωB97M-V_kJ_per_mol": 105.6, "log10_of_the_rate_per_second_with_1_mol_per_L_of_etchant": {"ωB97M-V": -2.7, "PBE0-D3(BJ)": -3.7, "r²SCAN-D4": -2.7, "LC-ωPBE-D3(BJ)": -5.0, "CCSD(T)": -4.4, "ωB97M-V in C-PCM": -4.0}}], "net_reaction": {"about": "That bond's reaction with the neutral reagent, between separate molecules in the continuum with no explicit water, each at 1 mol/L but for water, which is pure. Against eight measured equilibria, ωB97M-V's net reactions are 28 kJ/mol (109%) too favourable for the four in which HF replaces a borate's OH, and 6 (47%) off on average for the rest. Against the NBS tables (Wagman et al., J. Phys. Chem. Ref. Data 11, Suppl. 2, 1982), ωB97M-V in SMD hydrates a lone HF 14 kJ/mol (43%) too weakly, and a water 4 kJ/mol (16%) too strongly, which by itself makes the side with HF too high.", "smiles": "F + [SiH3][SiH3] >> F[SiH3] + [SiH4]", "free_energy_at_25_C_kJ_per_mol": {"ωB97M-V": -116.2, "PBE0-D3(BJ)": -93.1, "r²SCAN-D4": -108.8, "LC-ωPBE-D3(BJ)": -101.3, "CCSD(T)": -111.1, "ωB97M-V in C-PCM": -117.5}, "energy_without_thermal_terms_by_ωB97M-V_kJ_per_mol": -111.5}, "other_saddles_or_held_points": {"about": "These are the structures' own B3LYP-D4 energies, with no thermal terms, above the reactants' complex. None is on the paths above.", "list": [{"between": ["the reactants' complex", "the products' complex"], "is_a_saddle": true, "energy_kJ_per_mol": 87.7, "changing_bonds_ang": ["Si–Si 2.80", "Si–H 2.38", "F–H 3.03", "O–H 1.43", "O–H 1.07"]}, {"between": ["the products' complex", "an intermediate with the bond broken and a new group on the centre"], "is_a_saddle": true, "energy_kJ_per_mol": 96.5, "changing_bonds_ang": ["Si–H 2.10", "O–H 1.24", "O–H 1.18", "O–H 1.07"]}]}, "starts_in_the_search": 8254, "doubts": ["Some of these results are doubtful; see the notes after them."], "series": ["Si–SiH₃, with H or SiH₃ on the centre, in which what changes is the number of SiH₃ groups on the centre", "Si–SiH₃, with H or OH on the centre, in which what changes is the number of OH groups on the centre", "Si–SiH₃, with H or F on the centre, in which what changes is the number of F groups on the centre", "MH₃–M′H₃, in which what changes is the elements M and M′", "Si–SiH₃, with H or NH₂ on the centre, in which what changes is the number of NH₂ groups on the centre", "SiH₃–SiH₃ with each etchant"], "structures_ang": {"the separate cluster": ["Si 0.959 0.636 -0.232", "Si -0.959 -0.636 0.233", "H 0.786 1.385 -1.506", "H 1.211 1.614 0.860", "H 2.148 -0.247 -0.360", "H -1.225 -1.594 -0.873", "H -0.777 -1.407 1.492", "H -2.143 0.249 0.387"], "the reactants' complex": ["Si 0.488 -1.156 1.732", "Si 0.991 -2.845 0.181", "F -0.427 3.294 0.482", "O -1.798 -0.312 -1.294", "O 1.493 2.387 -0.640", "O 0.770 0.225 -1.985", "O -2.402 1.414 0.747", "H 0.733 0.190 1.161", "H 1.341 -1.316 2.940", "H -0.936 -1.245 2.152", "H 2.342 -2.632 -0.403", "H 0.979 -4.169 0.860", "H -0.006 -2.877 -0.919", "H 2.145 2.088 0.014", "H -1.921 -1.221 -0.982", "H -2.036 0.264 -0.524", "H 0.402 2.897 0.009", "H 1.232 1.565 -1.158", "H 0.775 0.361 -2.944", "H -0.171 0.002 -1.755", "H -1.695 2.093 0.711", "H -2.300 0.992 1.614"], "saddle 1": ["Si 0.395 -2.583 -0.335", "Si -1.435 -1.203 -0.809", "F 0.215 -1.813 1.778", "O -0.030 0.550 2.436", "O -1.389 2.767 -0.893", "O 2.309 0.735 -0.944", "O 0.649 2.043 0.580", "H 1.725 -1.942 -0.155", "H 0.583 -3.137 -1.742", "H 0.165 -3.845 0.409", "H -1.027 -0.168 -1.804", "H -2.502 -2.016 -1.463", "H -2.057 -0.495 0.339", "H -1.465 2.160 -1.649", "H 0.055 -0.442 2.157", "H -0.964 0.690 2.654", "H 2.294 -0.209 -0.706", "H -2.230 2.670 -0.418", "H 1.299 1.536 -0.011", "H 3.231 1.011 -0.817", "H 0.330 1.391 1.374", "H -0.152 2.300 0.017"], "intermediate 1": ["Si -0.189 2.566 -0.105", "Si -1.782 0.842 -0.069", "F 0.550 1.958 1.576", "O -0.990 -3.000 -0.194", "O 1.558 -0.103 -2.033", "O 1.293 -1.768 -0.066", "O 1.422 -0.409 2.053", "H -0.430 3.850 0.614", "H -0.752 3.074 -1.464", "H 1.175 2.289 -0.663", "H -1.709 0.066 -1.342", "H -1.713 -0.153 1.040", "H -3.154 1.432 -0.027", "H 0.394 -2.241 -0.113", "H -1.660 -2.544 0.341", "H -0.942 -3.897 0.176", "H 0.817 -0.154 -2.659", "H 1.500 0.794 -1.654", "H 1.365 -1.123 -0.853", "H 1.327 -1.208 0.817", "H 1.067 0.513 1.882", "H 0.852 -0.785 2.742"], "saddle 2": ["Si -0.474 1.309 1.165", "Si 2.683 1.407 0.302", "F -2.029 1.471 1.721", "O -1.265 -0.458 -2.068", "O -3.236 -0.485 -0.144", "O 1.128 -0.883 -1.155", "O 0.936 -2.840 0.580", "H -0.542 1.830 -0.209", "H -0.229 -0.138 1.273", "H 0.343 2.128 2.081", "H 3.201 1.276 1.718", "H 3.983 1.268 -0.465", "H 2.489 2.905 0.216", "H -3.206 0.221 0.524", "H 0.189 -0.675 -1.497", "H -1.978 -0.433 -1.382", "H -4.118 -0.411 -0.542", "H -1.324 0.393 -2.529", "H 1.537 -0.019 -0.585", "H 1.043 -1.652 -0.502", "H 0.543 -3.648 0.213", "H 0.327 -2.565 1.285"], "the products' complex": ["Si 0.307 2.244 1.491", "Si 1.532 -1.802 1.202", "F 1.228 2.737 2.791", "O -0.971 1.561 -0.414", "O 0.706 0.386 -2.290", "O -0.649 -1.988 -1.919", "O -2.303 -0.753 -0.121", "H 0.094 3.526 0.794", "H -0.861 1.661 2.175", "H 1.225 1.290 0.845", "H 0.124 -1.405 1.440", "H 2.381 -1.289 2.306", "H 2.004 -1.241 -0.085", "H 1.627 -3.283 1.161", "H -1.592 2.243 -0.716", "H 1.575 0.303 -1.866", "H 0.163 0.901 -1.648", "H -2.113 -1.129 0.752", "H -1.521 0.741 -0.261", "H -1.082 -2.236 -2.749", "H -1.757 -1.287 -0.753", "H -0.118 -1.181 -2.133"]}, "notes_on_the_results": {"doubts": ["For saddle 2: a further imaginary mode of 110i cm⁻¹ remained, though it was pushed along that mode and relaxed again."]}, "run_times": ["search by a learned potential (OrbMol-v2) plus a model of solvation, 2 runs (14 to 22 atoms): 386 to 1,015 s each on 16 vCPUs (AMD EPYC).", "convergence of saddles, with the descents to their ends, by B3LYP-D4 in C-PCM water, in PySCF, 6 runs (22 atoms): 287 to 525 s each on 8 vCPUs (AMD EPYC, Intel Xeon).", "relaxation of the lowest candidates by B3LYP-D4 in C-PCM water, in PySCF, 3 runs (22 atoms): 212 to 258 s each on 8 vCPUs (AMD EPYC).", "vibrations by B3LYP-D4 in C-PCM water, in PySCF, 5 runs (22 atoms): 312 to 404 s each on 16 vCPUs (AMD EPYC, Intel Xeon).", "def2-TZVPD single points in PySCF, in four functionals in SMD water, and in ωB97M-V also in C-PCM and a vacuum, 12 runs (2 to 22 atoms): 11 to 426 s each on 4 vCPUs (AMD EPYC, Intel Xeon).", "search by a learned potential (OrbMol-v2) plus a model of solvation, 4 runs (2 to 8 atoms): 11 to 21 s each on 4 vCPUs (AMD EPYC).", "relaxation of the lowest candidates by B3LYP-D4 in C-PCM water, in PySCF, 5 runs (2 to 14 atoms): 12 to 144 s each on 4 vCPUs (AMD EPYC).", "vibrations by B3LYP-D4 in C-PCM water, in PySCF, 5 runs (2 to 14 atoms): 7 to 233 s each on 4 vCPUs (AMD EPYC)."]}